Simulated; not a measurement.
{"formula": "Y3MgAgAu2Cd2", "space_group": "Amm2", "property": "Mössbauer parameters", "of": {"nucleus": "197Au"}, "method": {"name": "r²SCAN", "program": "dft", "known_error": "Those of linear gold(I) were 11 to 38% too small, and those of square-planar gold(III) up to 1.9 mm/s off, most of all where the measured one is near zero."}, "notes": ["Spin–orbit coupling is left out, which can move the gradients at and beside Au. In our tests it moved some heavy elements' by next to nothing, and Bi's in Bi₂Se₃ by over half.", "The line was fitted to shifts from −1.47 to +2.45 mm/s, so one outside that range may be further off."], "structure": {"cell": {"a": 3.924, "b": 13.488, "c": 7.7}, "sites": [["Y", "2a", 0, 0, 0], ["Y", "4d", 0, 0.2105, 0.3942], ["Mg", "2b", 0.5, 0, 0.3449], ["Ag", "2a", 0, 0, 0.5896], ["Au", "4e", 0.5, 0.1621, 0.1035], ["Cd", "4e", 0.5, 0.1285, 0.7213]], "relaxed_in": "r²SCAN", "starting_structure": "a calculated one from the Open Quantum Materials Database"}, "values": {"sites": {"Au": {"isomer_shift_mm_per_s": null, "quadrupole_splitting_mm_per_s": 2.26, "Vzz_1e21_V_per_m2": 21.2, "asymmetry": 0.18, "Vzz_axis": "along a"}}}, "ground_state": {"method": "r²SCAN", "program": "dft", "energy_above_hull_meV_per_atom": 0, "magnetic_order": "none"}, "notes_on_the_results": {"notes": ["The parameters are for atoms at rest. Velocities are for the γ ray of 77.3 keV. The splitting has the sign of eQVzz, for the ground level's tabulated quadrupole moment Q of +547 mb (Stone, IAEA, INDC(NDS)-0833, 2021).", "At Au the isomer shift comes out as +6.22 mm/s.", "By Löwdin's projections in the DFT code, Au's d orbitals hold 9.61 electrons, and dxy + dx²−y² − (dxz + dyz)/2 − dz² is +0.01, with z along the axis of Vzz. These counts move charge from anions to cations, so they compare only between sites with like neighbours, and to about 0.03 electron. A positive imbalance makes Vzz more positive, but uneven p orbitals, which aren't counted, often outweigh it.", "The isomer shift is against a source in Pt, from the density at the nucleus by a straight line that is fitted to the measured shifts of 12 sites. It misses those by nearly a fifth of their range, so the shift isn't given as a value."]}, "run_times": {"this_property": ["r²SCAN single point with electric field gradients (9 atoms, 2,048 k-points): 5.8 min on 4 vCPUs (Intel Xeon).", "r²SCAN single point with electric field gradients on a coarser k-mesh as a check (9 atoms, 1,040 k-points): 2.4 min on 4 vCPUs (Intel Xeon).", "r²SCAN single point (9 atoms, 480 k-points): 87 s on 4 vCPUs (Intel Xeon).", "Together these used 39 vCPU-minutes."]}}